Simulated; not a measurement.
{"series": "Films of Zr2Si (CuAl2 type) with diffuse faces", "what_changes": "the face and the current's direction", "about": "These values are gathered from the members' own records, and the series may have further members that aren't given here. A pair of members is compared in the methods that have both. The methods disagree on it if two put it in opposite orders, each by more than any stated margin, and it's otherwise too close to tell if one is within that margin. Signs are counted likewise. A percentage is null where the mean size is within the margin. Agreement between methods doesn't show that they're right.", "quantities": [{"quantity": "the resistivity at 10 nm and 295 K, in µΩ cm", "methods_and_checks": ["Plane-wave PAW DFT, on perfect crystals, each at its functional's own 0 K lattice. Each film or square line is a flawless single crystal at 295 K, with the bulk's bands, and with walls that are assumed to scatter every electron diffusely. Grain boundaries, liners, surface states and confinement are left out, so the narrowest widths only show that model's limit. It's solved in the relaxation-time approximation, in which each state takes the transport time of the nearest patch of the Fermi surface in the bulk's full Boltzmann solution for scattering by phonons. A mean is over 192 evenly spread orientations, as for long grains in series. This model passed its lab check on elemental metals' films. With diffuse faces the main method differed from 16 measured rises in resistivity of thin single-crystal films, of 6 elemental metals and nearly all from one laboratory, by 39% on average (12 too low), where our limit for passing is 50%, and gave about half of the one magnet's. It differed from 12 less certain values by a factor of 1.5 on average. An earlier study of this model missed a stricter limit on more films. Lines are unchecked. No compound has a firm check. The indices count a conventional cell whose a, b and c are 6.63, 6.63 and 5.30 Å."], "members": [{"member": "(001), with the current along [100]", "r²SCAN": 45.9, "PBEsol": 41.5, "RPBE": 48.6, "r²SCAN with spin–orbit coupling": 45.8}, {"member": "(001), with the current at right angles to [100]", "r²SCAN": 45.9, "PBEsol": 41.5, "RPBE": 48.6, "r²SCAN with spin–orbit coupling": 45.8}, {"member": "(100), with the current along [001]", "r²SCAN": 14.9, "PBEsol": 14.6, "RPBE": 15.3, "r²SCAN with spin–orbit coupling": 15.1}, {"member": "(100), with the current at right angles to [001]", "r²SCAN": 44.2, "PBEsol": 39.6, "RPBE": 46.3, "r²SCAN with spin–orbit coupling": 44.4}, {"member": "(110), with the current along [001]", "r²SCAN": 14.7, "PBEsol": 14.4, "RPBE": 15.1, "r²SCAN with spin–orbit coupling": 14.8}, {"member": "(110), with the current at right angles to [001]", "r²SCAN": 44.0, "PBEsol": 40.2, "RPBE": 45.6, "r²SCAN with spin–orbit coupling": 44.0}, {"member": "(101), with the current along [11-1]", "r²SCAN": 41.7, "PBEsol": 37.7, "RPBE": 43.1, "r²SCAN with spin–orbit coupling": 41.8}, {"member": "(101), with the current at right angles to [11-1]", "r²SCAN": 44.0, "PBEsol": 39.6, "RPBE": 45.7, "r²SCAN with spin–orbit coupling": 44.1}, {"member": "(111), with the current along [10-1]", "r²SCAN": 36.3, "PBEsol": 33.3, "RPBE": 37.4, "r²SCAN with spin–orbit coupling": 36.4}, {"member": "(111), with the current at right angles to [10-1]", "r²SCAN": 41.7, "PBEsol": 38.0, "RPBE": 43.3, "r²SCAN with spin–orbit coupling": 41.7}], "agreement": {"margin": 0.4, "all methods": {"on_each_member's_sign": {"agree": 10, "disagree": 0}, "on_each_pair's_order": {"agree": 39, "disagree": 1, "too_close_to_tell": 5}}, "PBEsol against r²SCAN": {"on_each_member's_sign": {"agree": 10, "disagree": 0}, "on_each_pair's_order": {"agree": 39, "disagree": 0, "too_close_to_tell": 6}, "mean_difference": -3.29, "mean_absolute_difference_as_percent_of_the_mean_size": 8.8, "mean_absolute_difference_in_changes_between_members_as_percent_of_their_mean_size": 14.0}, "RPBE against r²SCAN": {"on_each_member's_sign": {"agree": 10, "disagree": 0}, "on_each_pair's_order": {"agree": 39, "disagree": 0, "too_close_to_tell": 6}, "mean_difference": 1.57, "mean_absolute_difference_as_percent_of_the_mean_size": 4.2, "mean_absolute_difference_in_changes_between_members_as_percent_of_their_mean_size": 7.8}, "r²SCAN with spin–orbit coupling against r²SCAN": {"on_each_member's_sign": {"agree": 10, "disagree": 0}, "on_each_pair's_order": {"agree": 39, "disagree": 0, "too_close_to_tell": 6}, "mean_difference": 0.06, "mean_absolute_difference_as_percent_of_the_mean_size": 0.3, "mean_absolute_difference_in_changes_between_members_as_percent_of_their_mean_size": 1.0}}}]}